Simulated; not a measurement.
{"material": "amorphous SiO₂/largely crystalline HfO₂ with an oxide layer of 75% Ga and 25% Be", "family": "dipole layers between amorphous silica and largely crystalline hafnia", "design": {"dopant": "Be", "codopant": "Ga", "share": 75}, "added_cations_1e14_per_cm2": {"Be": 1.81, "Ga": 5.44}, "method": "Learned potentials made this structure. NEP89 quenched the two films, and PET-MAD relaxed them, and then, with every mass set to 25 u, melted the middle of the stack at 5000 K, held it at 3200 K for 4.5 ps, cooled it to 1400 K in 9 ps and then to 100 K, and relaxed it. r²SCAN at 500 eV (PAW, Γ point, dipole correction) then relaxed it for up to 12 steps, towards 0.12 eV/Å. Atoms tagged 0 stayed where the potentials put them, and those tagged 2 moved as one body. The undoped stacks' and crystalline oxides' values were calculated beforehand in the DFT code, with the same PAW files. A threshold shift is the vacuum step of a blank, which is the same stack with a layer of HfO₂, less this stack's.", "check_against_measurements": "This method missed its check: for six elements, differences between mean shifts were 0.32 V off, where 0.25 was allowed and predicting no change gives 0.44. That supports a large change's direction, and not its size. The other quantities are unchecked. No measured shift was compared for Be. No measured shift was compared for Ga.", "limits": "There is no silicon channel, gate metal or fixed charge, and the layer was put at the interface by hand. The potentials have no explicit long-range electrostatics. PET-MAD's energies favour large dipoles more than r²SCAN's do, so it probably exaggerates differences between layers. The slab's free faces can set its gap. The melt's height is fixed by an assumed volume for each oxide, which the added thickness mostly repeats.", "note": "This is one small glass. Its step scatters from glass to glass by 0.6 to 1.2 V, depending on the layer, so only the mean of many is a prediction. A state's shares are as the DFT code divides it among the atoms, and another division would give other shares.", "zero_of_the_shifts": "The blank only adds HfO₂ to HfO₂, which should shift nothing, yet its vacuum step lies 0.26 ± 0.05 V from that of the stack with no layer, for an unknown cause. So the zero of these shifts is unsure by about that much, and those from the blank were mostly more negative than the measured ones.", "threshold_shift_of_all_cells_V": {"mean": 0.163, "standard_error": 0.08, "cells": 128, "mean_from_the_stack_with_no_layer": 0.428}, "r2SCAN": {"vacuum_step_hafnia_less_silica_eV": -2.545, "slab_gap_eV": 3.608, "highest_filled_state_shares": {"Si": 0.0, "O": 0.95, "Hf": 0.03, "Ga": 0.01, "Be": 0.0}, "lowest_empty_state_shares": {"Si": 0.0, "O": 0.38, "Hf": 0.62, "Ga": 0.0, "Be": 0.0}, "threshold_shift_V": 1.036, "largest_force_left_eV_per_angstrom": 0.093, "dopants": {"Be": {"effective_coordination_number": 3.41, "oxygen_bond_angstrom": 1.603, "share_of_its_oxygens_on_Si": 0.14, "share_of_its_oxygens_on_Hf": 1.0}, "Ga": {"effective_coordination_number": 4.09, "oxygen_bond_angstrom": 1.874, "share_of_its_oxygens_on_Si": 0.59, "share_of_its_oxygens_on_Hf": 0.55}}, "Si_O_Si_bridges": 39, "oxygens_on_one_Si": 18, "O_O_bonds": 0}, "structure_from_the_learned_potentials": {"cell_angstrom": [10.5, 10.5, 29.0], "elements": "Si O O O O O O Si O Si O O Si O Si Si O O O O O O O Si O Si Si Si O Si O O Si O Si O O O Si Si O O O O O O Si Si O O O O O O Si Si O O O O O Si Si O O O O Si O Si O Si O Hf Hf O Hf Hf Hf O O Hf Hf O O Hf Hf O Hf O O O O O O O Hf O Hf Hf O O O Hf O O O O O O Hf O O Hf O O O Hf O O O Hf O O O Hf O Hf O O O O O O O Hf Hf O Hf Hf O O O O Ga O O Be O O O O O Ga Ga O Ga O O Ga O Be Ga", "tags": "0001010101010001011001101010100111000001011010011110001100101100101111101222212122212212112121222111122122112211111112222221122111212121122121111111111111111111111", "positions_angstrom": [[4.192, 7.309, 6.618], [10.113, 2.678, 7.294], [5.676, 0.878, 5.496], [3.894, 7.501, 12.915], [7.445, 2.252, 7.002], [3.724, 10.048, 12.022], [2.158, 2.069, 6.773], [6.075, 8.92, 15.739], [2.629, 6.923, 6.391], [2.717, 4.892, 15.878], [1.363, 6.406, 8.719], [2.404, 5.345, 10.929], [7.486, 5.762, 8.953], [6.693, 7.176, 8.84], [5.198, 10.013, 6.315], [8.355, 0.365, 10.203], [8.448, 8.192, 6.752], [7.554, 5.214, 10.451], [0.871, 7.34, 13.704], [10.499, 6.681, 6.351], [5.989, 3.708, 5.628], [3.907, 3.319, 10.126], [2.584, 7.951, 10.638], [3.377, 1.341, 7.568], [5.342, 1.559, 13.147], [1.363, 6.176, 7.091], [2.493, 0.536, 12.358], [5.959, 2.256, 6.379], [5.06, 10.007, 15.211], [1.162, 3.162, 7.454], [6.44, 9.789, 7.337], [2.054, 6.356, 15.882], [1.652, 6.653, 10.305], [9.599, 0.354, 11.238], [8.837, 1.728, 7.599], [5.156, 6.067, 6.259], [8.263, 9.516, 9.155], [6.666, 4.734, 7.999], [5.213, 7.354, 9.456], [10.188, 7.204, 12.574], [4.788, 8.552, 5.712], [4.753, 5.852, 9.887], [5.135, 8.368, 10.692], [4.737, 2.256, 7.479], [7.122, 0.733, 11.271], [1.644, 3.34, 9.01], [6.424, 5.077, 6.405], [6.868, 1.573, 12.676], [7.403, 3.164, 12.487], [1.647, 3.665, 15.609], [2.604, 1.198, 13.901], [8.926, 6.031, 8.269], [8.643, 1.626, 9.207], [3.774, 10.405, 6.985], [3.917, 4.803, 10.775], [0.749, 7.143, 15.317], [4.245, 7.67, 8.216], [7.83, 5.786, 5.904], [5.938, 7.473, 15.006], [1.404, 4.589, 6.768], [8.997, 6.26, 13.046], [10.201, 10.113, 12.542], [8.938, 6.659, 6.759], [8.978, 0.225, 6.987], [9.985, 6.175, 15.516], [2.813, 1.052, 9.066], [0.267, 6.821, 11.118], [2.588, 2.395, 9.956], [4.741, 4.677, 12.149], [3.79, 8.454, 11.638], [0.625, 8.51, 16.175], [8.029, 9.513, 7.544], [10.317, 3.01, 13.551], [9.592, 1.483, 23.077], [4.344, 9.317, 21.976], [0.845, 7.878, 23.5], [6.093, 1.482, 23.078], [4.21, 8.063, 18.402], [9.592, 6.733, 23.076], [4.29, 4.171, 19.81], [2.594, 8.2, 21.684], [7.842, 9.32, 21.979], [2.594, 6.73, 23.073], [6.148, 3.779, 18.015], [0.84, 5.437, 23.443], [0.843, 4.066, 21.974], [9.355, 0.278, 19.409], [7.838, 5.439, 23.449], [4.33, 2.867, 17.973], [2.255, 7.235, 18.547], [7.844, 2.632, 23.503], [7.999, 9.333, 19.809], [6.093, 2.952, 21.688], [6.501, 5.771, 13.382], [7.844, 7.881, 23.504], [4.342, 7.878, 23.502], [7.842, 4.069, 21.977], [0.286, 1.602, 16.212], [8.988, 0.359, 15.679], [5.96, 5.529, 19.297], [4.018, 4.975, 14.97], [2.593, 2.95, 21.682], [4.341, 2.629, 23.502], [2.844, 0.278, 19.358], [7.838, 0.19, 23.452], [9.581, 0.23, 21.492], [8.047, 1.84, 16.55], [4.924, 6.268, 17.77], [0.846, 2.628, 23.501], [2.589, 0.226, 21.491], [2.78, 5.552, 19.408], [2.326, 2.06, 18.484], [7.977, 6.559, 16.764], [7.848, 6.456, 14.668], [7.715, 9.203, 15.616], [4.734, 1.37, 19.284], [9.562, 4.431, 17.654], [0.844, 9.316, 21.975], [9.592, 8.204, 21.688], [6.088, 0.229, 21.492], [0.84, 0.187, 23.444], [4.343, 4.067, 21.975], [2.59, 5.475, 21.49], [7.942, 4.285, 19.844], [4.285, 9.432, 19.905], [6.093, 6.73, 23.076], [6.087, 5.478, 21.49], [8.062, 8.208, 17.966], [0.865, 4.678, 19.683], [2.774, 9.556, 17.816], [4.344, 0.187, 23.447], [7.488, 1.413, 19.448], [6.094, 8.203, 21.688], [2.834, 4.448, 17.534], [9.581, 5.479, 21.491], [9.478, 5.67, 19.396], [0.824, 3.007, 17.553], [9.593, 2.954, 21.688], [2.593, 1.48, 23.075], [7.973, 2.908, 18.186], [4.343, 5.436, 23.446], [9.931, 2.118, 18.744], [5.989, 8.76, 17.414], [9.988, 7.441, 18.581], [1.01, 8.544, 17.989], [7.608, 6.738, 19.339], [7.857, 1.322, 13.988], [6.086, 0.988, 20.021], [9.263, 9.934, 17.58], [2.192, 1.83, 11.417], [0.819, 9.849, 19.607], [10.193, 0.244, 14.038], [1.274, 10.006, 12.24], [4.761, 6.224, 13.846], [4.472, 1.153, 14.694], [8.137, 4.498, 15.243], [6.606, 4.733, 11.885], [4.377, 6.799, 20.036], [9.477, 8.676, 12.543], [1.015, 2.126, 14.537], [4.321, 2.126, 16.208], [9.062, 5.313, 16.425], [8.612, 3.195, 14.011]]}, "structure_after_r2SCAN": {"cell_angstrom": [10.5, 10.5, 29.0], "elements": "Si O O O O O O Si O Si O O Si O Si Si O O O O O O O Si O Si Si Si O Si O O Si O Si O O O Si Si O O O O O O Si Si O O O O O O Si Si O O O O O Si Si O O O O Si O Si O Si O Hf Hf O Hf Hf Hf O O Hf Hf O O Hf Hf O Hf O O O O O O O Hf O Hf Hf O O O Hf O O O O O O Hf O O Hf O O O Hf O O O Hf O O O Hf O Hf O O O O O O O Hf Hf O Hf Hf O O O O Ga O O Be O O O O O Ga Ga O Ga O O Ga O Be Ga", "tags": "0001010101010001011001101010100111000001011010011110001100101100101111101222212122212212112121222111122122112211111112222221122111212121122121111111111111111111111", "positions_angstrom": [[4.192, 7.309, 6.618], [10.113, 2.678, 7.294], [5.676, 0.878, 5.496], [3.932, 7.377, 12.902], [7.445, 2.252, 7.002], [3.759, 9.952, 12.031], [2.158, 2.069, 6.773], [6.161, 8.727, 15.574], [2.629, 6.923, 6.391], [2.739, 4.673, 15.714], [1.363, 6.406, 8.719], [2.386, 5.301, 10.927], [7.486, 5.762, 8.953], [6.693, 7.176, 8.84], [5.198, 10.013, 6.315], [8.35, 0.348, 10.164], [8.448, 8.192, 6.752], [7.561, 5.189, 10.44], [0.873, 7.248, 13.573], [10.499, 6.681, 6.351], [5.989, 3.708, 5.628], [3.921, 3.305, 10.079], [2.608, 7.891, 10.646], [3.377, 1.341, 7.568], [5.363, 1.486, 13.069], [1.363, 6.176, 7.091], [2.522, 0.45, 12.268], [5.959, 2.256, 6.379], [5.202, 9.853, 15.036], [1.162, 3.162, 7.454], [6.44, 9.789, 7.337], [2.063, 6.129, 15.694], [1.653, 6.619, 10.294], [9.589, 0.39, 11.2], [8.837, 1.728, 7.599], [5.156, 6.067, 6.259], [8.263, 9.516, 9.155], [6.666, 4.734, 7.999], [5.213, 7.354, 9.456], [10.158, 7.177, 12.479], [4.788, 8.552, 5.712], [4.737, 5.848, 9.865], [5.169, 8.326, 10.718], [4.737, 2.256, 7.479], [7.077, 0.61, 11.184], [1.644, 3.34, 9.01], [6.424, 5.077, 6.405], [6.879, 1.44, 12.586], [7.436, 3.013, 12.36], [1.665, 3.448, 15.482], [2.621, 1.019, 13.837], [8.926, 6.031, 8.269], [8.643, 1.626, 9.207], [3.774, 10.405, 6.985], [3.9, 4.787, 10.723], [0.786, 6.984, 15.17], [4.245, 7.67, 8.216], [7.83, 5.786, 5.904], [5.939, 7.271, 14.909], [1.404, 4.589, 6.768], [8.949, 6.263, 12.955], [10.248, 10.077, 12.412], [8.938, 6.659, 6.759], [8.978, 0.225, 6.987], [9.986, 6.077, 15.404], [2.813, 1.052, 9.066], [0.234, 6.792, 11.032], [2.593, 2.394, 9.946], [4.732, 4.624, 12.093], [3.818, 8.359, 11.649], [0.734, 8.356, 16.024], [8.029, 9.513, 7.544], [10.389, 2.884, 13.394], [9.69, 1.249, 22.859], [4.442, 9.082, 21.758], [0.943, 7.643, 23.283], [6.191, 1.247, 22.86], [4.306, 7.858, 18.199], [9.69, 6.498, 22.858], [4.39, 3.96, 19.613], [2.692, 7.965, 21.466], [7.94, 9.085, 21.761], [2.691, 6.495, 22.855], [6.232, 3.565, 17.819], [0.938, 5.202, 23.225], [0.941, 3.831, 21.757], [9.436, 0.072, 19.199], [7.936, 5.205, 23.232], [4.412, 2.66, 17.802], [2.344, 7.03, 18.358], [7.942, 2.397, 23.285], [8.072, 9.124, 19.619], [6.191, 2.717, 21.47], [6.536, 5.508, 13.37], [7.942, 7.646, 23.286], [4.44, 7.643, 23.284], [7.94, 3.835, 21.76], [0.274, 1.43, 16.1], [9.031, 0.146, 15.513], [6.073, 5.314, 19.079], [4.049, 4.744, 14.835], [2.691, 2.715, 21.464], [4.439, 2.394, 23.284], [2.956, 0.066, 19.144], [7.936, -0.044, 23.234], [9.679, -0.004, 21.274], [8.027, 1.54, 16.413], [4.974, 6.04, 17.581], [0.943, 2.393, 23.283], [2.686, -0.009, 21.273], [2.89, 5.35, 19.198], [2.415, 1.845, 18.322], [7.984, 6.252, 16.718], [7.846, 6.301, 14.603], [7.82, 8.901, 15.409], [4.836, 1.142, 19.085], [9.647, 4.198, 17.462], [0.942, 9.081, 21.757], [9.69, 7.97, 21.47], [6.186, -0.006, 21.274], [0.938, -0.048, 23.227], [4.441, 3.832, 21.757], [2.688, 5.241, 21.272], [8.024, 4.069, 19.633], [4.394, 9.212, 19.699], [6.191, 6.495, 22.859], [6.185, 5.244, 21.272], [8.136, 7.981, 17.828], [0.961, 4.441, 19.463], [2.897, 9.357, 17.606], [4.441, -0.048, 23.229], [7.578, 1.195, 19.264], [6.192, 7.968, 21.47], [2.898, 4.239, 17.362], [9.679, 5.245, 21.273], [9.556, 5.445, 19.185], [0.902, 2.823, 17.43], [9.691, 2.719, 21.47], [2.691, 1.246, 22.857], [8.047, 2.686, 17.982], [4.441, 5.201, 23.228], [9.999, 1.914, 18.599], [6.089, 8.578, 17.248], [10.078, 7.217, 18.393], [1.101, 8.339, 17.826], [7.704, 6.546, 19.238], [7.924, 1.132, 13.834], [6.183, 0.733, 19.803], [9.319, 9.701, 17.397], [2.249, 1.81, 11.417], [0.913, 9.606, 19.4], [10.324, 0.17, 13.926], [1.296, 9.95, 12.03], [4.776, 5.998, 13.712], [4.479, 0.952, 14.552], [8.24, 4.294, 15.109], [6.611, 4.584, 11.808], [4.484, 6.589, 19.835], [9.493, 8.664, 12.446], [1.003, 1.922, 14.416], [4.356, 1.909, 16.066], [9.126, 5.082, 16.248], [8.683, 3.044, 13.833]]}, "run_times": ["melt and quench of 2 cells with the learned potential PET-MAD, 64 runs (163 atoms): 2,956 to 6,486 s each on 4 vCPUs (AMD EPYC).", "r²SCAN relaxation, 128 runs (163 atoms): 114 to 1,093 s each on 16 vCPUs (AMD EPYC, Intel Xeon).", "HSE06 single point, 4 runs (163 atoms): 380 to 1,127 s each on 16 vCPUs (AMD EPYC, Intel Xeon)."]}